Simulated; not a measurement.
{"formula": "BaMg5Sb4", "space_group": "P-3m1", "property": "orbital make-up of the electronic states", "method": {"name": "r²SCAN+rVV10, with Löwdin's projections of the states", "program": "our DFT code", "known_error": "In our tests on 61 crystals, our DFT code and VASP agreed within 0.05 eV on a centre and 1 point on a share nine times in ten, but another choice of orbitals often changes a share by 10 to 60% of itself, and typically moves a centre by 0.1 eV, or by 0.3 for an early metal's d and 0.7 for a metal's p."}, "notes": ["Our DFT code projects the states on free atoms' orbitals, made orthogonal by Löwdin's method, and our own script averages over energy, so counts and shares are approximate.", "A shell's centre is the mean energy of the middle 80% of its filled states, over all its element's atoms, and its marks are the means around their 10% and 90% points. Its count includes its share of the bonds, so a formally empty shell has one too.", "Energies are from the valence-band top, and states are counted down to −17 eV. A shell may have gaps between its marks, so its centre is a mean and needn't be a level. Weight in a distant band can pull a mark far out, and the centre too.", "The shares of the highest filled and the lowest empty state are means over any states that are degenerate with them. Those within 0.3 eV can differ, since a flatter band nearby can outweigh that state.", "The empty d shell of Ba is projected on for the shares, and not for the counts.", "The d shell of Ba is wide enough to take in part of the neighbours' states, so its weight in the filled states can be too high.", "These states are calculated without spin–orbit coupling, which would split Ba 5p and Sb 5p.", "The remaining notes are on the crystal's structure and ground state.", "Without spin–orbit coupling, a narrow gap in r²SCAN+rVV10 of a compound of Sb, Te, Hg or Tl can be too wide as well as too narrow.", "With spin–orbit coupling a gap in r²SCAN+rVV10 is usually too narrow, so it needn't be nearer the real one than the gap without."], "caution": "Some of these results are doubtful; see the notes after them.", "structure": {"cell": {"a": 4.663, "c": 15.392}, "sites": [["Ba", "1a", 0, 0, 0], ["Mg", "1b", 0, 0, 0.5], ["Mg", "2d", "1/3", "2/3", 0.2043], ["Mg", "2d", "1/3", "2/3", 0.6674], ["Sb", "2d", "1/3", "2/3", 0.3939], ["Sb", "2d", "1/3", "2/3", 0.8554]], "relaxed_in": "r²SCAN+rVV10", "starting_structure": "a calculated one, made by putting other elements into a structure from the Materials Project or the Crystallography Open Database and relaxing it with the learned potential PET-OMat"}, "values": {"filled_shells": {"Ba 5p": {"electrons_per_atom": 6.0, "centre_eV": -13.58, "lower_mark_eV": -13.7, "upper_mark_eV": -13.2}, "Sb 5s": {"electrons_per_atom": 1.8, "centre_eV": -8.97, "lower_mark_eV": -9.6, "upper_mark_eV": -6.8}, "Sb 5p": {"electrons_per_atom": 5.0, "centre_eV": -2.05, "lower_mark_eV": -3.9, "upper_mark_eV": -0.8}}, "shares_within_0.3_eV_of_the_valence_band_top_percent": {"Sb 5p": 92, "Ba 5d": 3, "Sb 5s": 1, "the rest": 5}, "shares_within_0.3_eV_of_the_conduction_band_bottom_percent": {"Ba 5d": 31, "Sb 5p": 7, "Sb 5s": 3, "the rest": 59}, "shares_of_the_highest_filled_state_percent": {"Sb 5p": 95, "Sb 5s": 1, "the rest": 4}, "shares_of_the_lowest_empty_state_percent": {"Ba 5d": 28, "Sb 5p": 4, "Sb 5s": 3, "the rest": 65}}, "ground_state": {"method": "r²SCAN+rVV10", "program": "our DFT code", "energy_above_hull_meV_per_atom": 12, "magnetic_order": "none"}, "notes_on_the_results": {"notes": ["The highest energy at which Ba 5p holds most of the states is −13.42 eV, and the next band begins 3.15 eV above that.", "The rest of the states lies in shells that aren't named, such as most elements' outer s, or in no orbital, as between the atoms. At the conduction-band bottom it is so large that the named shells are a poor description. Most metals' empty p shells aren't projected on, so their neighbours' counts and shares take in part of that weight."]}, "run_times": {"this_property": ["Our DFT code, r²SCAN+rVV10 single point with density of states, 2 runs (10 atoms, 147 k-points, 784-point k-mesh for the density of states): 19 to 20 s each on 16 vCPUs (AMD EPYC).", "Of these, the runs added for the analysis of the shells (methods run: r²SCAN+rVV10) used 5.3 vCPU-minutes.", "Of these, the runs added for the analysis of the band edges (methods run: r²SCAN+rVV10) used 5.1 vCPU-minutes.", "A calculation may also rest on runs that weren't added for it."]}}